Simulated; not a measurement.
{"title": "Electromigration: the electrons' wind on dissolved Ru as it jumps into a vacancy of Ir", "method": "Plane-wave PAW DFT, at 570 eV with a Fermi–Dirac smearing of 0.1 eV and no spin–orbit coupling, in a cell of 64 sites at the cold lattice. r²SCAN relaxed this named jump's ends, from shaken starts, and its path, by a nudged elastic band of five images, and searched its start and top for lower electronic states. Other routes through the crystal weren't searched here. On a spline through that band, and with no further relaxation, 17 images (half of them by symmetry) gave self-consistent Hamiltonians on 5×5×5 k-points, which the program projected on s, p and d orbitals on 2×2×2. The highest energy is that of a parabola through the top three. The wind is from our own script, and not from that program. It sets each Hamiltonian into the infinite crystal, solves for the scattered waves at the Fermi level (broadened by 0.06 eV) to all orders, fills them as a current would with one relaxation time for all, in both spins, and sums their work on the atom and its yielding neighbours. Between images it interpolates the Hamiltonians by a cubic, and takes more points of that wherever the force peaks. PBEsol and RPBE take the same path, scaled to each one's own volume of the crystal, and start from the same spin state. In r²SCAN we ran the images again and followed the atom's d shell. A search for lower states, which alone had fewer k-points, gave a further start at the first image and the middle one. Wherever an orbital's filling changed by over 0.2 between two images, or the shell's moment by over 0.5 μB, each one's state started a run at the other, and images were added between them unless both states lasted. The lowest state found is taken at each place, to within 2 meV. Each state has its own cubic, and a switch runs along a straight line between two Hamiltonians. This is a jump in the bulk, whereas atoms in a thin line mostly move along its boundaries and faces.", "our tests": "From cells of 64 sites to ones of 108 or 125, r²SCAN's K changed by 1 to 11% for the own atoms of Al, Cu and Mo, by 9 µΩ·cm (over half of a value near zero) for Rh's, and by 40% for Ni in NiAl. From about 100 sites to twice as many, it changed by 7% for that jump and by 4% for one of Al in CuAl2. Twice as many images changed it by 2% or less for Mn in Cu and Nb in Al3Nb, by 3 and 12 µΩ·cm (17% and nearly all, of values near zero) for Ir in IrAl and Rh in RhSi, and by 6 to 48% for Co in Cu, Rh, Ir, W and Co2Si, whose electronic state seems to switch on the way. A band of 11 images changed it by at most 5% in five crooked jumps, and twice the broadening raised Mo's by 11%. On unrelaxed jumps in PBEsol, a rough second route through the program's own linear response gave the force at the top within about 15% in Cu and Al and 35% in Mo. The single relaxation time is untested, and matters most where electrons and holes nearly cancel.", "lab check": "This method missed its lab check. Against 14 firmly measured effective charges times resistivities, nearly all in noble or simple metals, the main method had the wrong sign in 1 (sodium, whose cold cell distorted), and erred by a factor of 1.7 on average, with a wrong sign counted as tenfold. Against 14 less certain ones it had the wrong sign in 4, and the factor was 3.3. In transition metals its sign was wrong in 3 of 4. Most measurements include the direct force, and laboratories differ severalfold. We found none for Ru, Mo, Rh, Ir, W or a compound.", "host": {"formula": "Ir", "structure": "fcc", "space group": "Fm-3m (225)", "a, b and c in r²SCAN, Å": [3.846, 3.846, 3.846]}, "jump": {"sites": "from the Ir site to another", "length, Å": 2.72, "in units of a, b and c": [0.0, 0.5, 0.5]}, "result": {"about": "K is the current's work over the whole jump, divided by the jump's length, the charge e and the current density. It's negative where the atom is pushed along the electrons' flow, towards the anode, and K over the metal's resistivity is the wind's part of this jump's effective charge Z*. The field's direct force isn't in it. An element's measured Z* combines all the jumps that carry it through the crystal, and a solute's also has the flow of vacancies around it.", "the wind's coefficient K, in µΩ·cm, for a current along the jump": {"r²SCAN": 36, "PBEsol": 52, "RPBE": 46}, "K with the Fermi level 0.05 eV lower and higher, in r²SCAN": [43, 30], "direction": "As calculated, with the current along the jump, the wind pushes it against the electrons' flow in each method, and their range is 36% of their mean. K's real sign may be the opposite, since this method often had the wrong sign against the few, uncertain measurements in transition metals. This record's doubts may reach the sign too.", "the size of its mean force at 10 MA/cm², in r²SCAN, eV/µm": 0.036, "the highest energy over the start, with no current, eV": {"r²SCAN": 2.67, "PBEsol": 2.9, "RPBE": 2.58}, "rates": {"about": "The common logarithm of (kT/h) exp(−E/kT), per second, for this jump once the vacancy is there, with the highest energy as E. The prefactor is assumed, so it may be a power of ten or two off. In our tests, larger cells changed such barriers by up to 7%, or by up to about 2.5 powers of ten at 105 °C.", "105 °C": {"r²SCAN": -22.7, "PBEsol": -25.8, "RPBE": -21.5}, "400 °C": {"r²SCAN": -6.8, "PBEsol": -8.6, "RPBE": -6.2}}}, "along the path, in r²SCAN": {"the atom's progress along the jump at each image, Å": [-0.01, 0.15, 0.31, 0.48, 0.65, 0.82, 1.0, 1.18, 1.36, 1.54, 1.72, 1.9, 2.07, 2.24, 2.41, 2.57, 2.72], "energy at each image, eV": [0.0, 0.12, 0.4, 0.78, 1.26, 1.8, 2.27, 2.57, 2.67, 2.57, 2.27, 1.8, 1.26, 0.78, 0.4, 0.12, 0.0], "K in each stretch between images, µΩ·cm": [-47, -51, -35, -11, 28, 96, 111, 168, 168, 111, 96, 27, -11, -35, -52, -46], "its nearest atoms in r²SCAN, Å": {"at the start": ["3 Ir at 2.69", "6 Ir at 2.70", "2 Ir at 2.71"], "at the top": ["4 Ir at 2.49", "4 Ir at 2.93"]}, "its moment at each image, μB": [0.0, 0.0, 0.0, 0.0, 0.0, 0.6, 1.2, 1.5, 1.5, 1.5, 1.2, 0.6, 0.0, 0.0, 0.0, 0.0, 0.0], "the whole defect's resistivity, µΩ·cm per at.%": {"by our script, with Ziman's formula, along the jump": {"at the start": 4.32, "at the middle image": 7.32}}}, "the states of the atom's d shell": {"our tests": "Our tests above were made without following the states. With that, about 30% more images changed r²SCAN's K by at most 2 µΩ·cm (4%) for Co in Cu, Rh, Ir and W. A state that no start or search reaches would still be missed.", "r²SCAN": {"self-consistent runs": 17, "switches in the path's first half": "none"}}, "doubts": ["Some of these results are doubtful; see the notes after them."], "series": ["The electrons' wind on dissolved Ru in conductors for wiring", "The electrons' wind on atoms that jump 2.72 Å into a vacancy of Ir"], "structures, in r²SCAN": {"crystal": {"primitive vectors, Å": [[0.0, 1.9228, 1.9228], [1.9228, 0.0, 1.9228], [1.9228, 1.9228, 0.0]], "atoms, Å": ["Ir 0 0 0"], "supercell, in primitive vectors": [[4, 0, 0], [0, 4, 0], [0, 0, 4]]}, "the jump's two sites, Å": [[0.0, 0.0, 0.0], [0.0, 1.9228, 1.9228]], "the atom and its nearest at the start, from its first site": ["Ru 0 -0.004 -0.004", "Ir 0 -1.904 -1.904", "Ir 0 -1.891 1.918", "Ir 0 1.918 -1.891", "Ir -1.917 -1.909 0.002", "Ir -1.917 0.002 -1.909", "Ir 1.917 0.002 -1.909", "Ir 1.917 -1.909 0.002", "Ir 1.905 0.015 1.917", "Ir -1.905 0.015 1.917", "Ir -1.905 1.916 0.015", "Ir 1.905 1.917 0.015", "Ir 0 0.014 3.829", "Ir 0 3.829 0.015", "Ir 0 -3.842 0.001", "Ir -3.84 0.002 0.002", "Ir 0 0 -3.842", "Ir 3.839 0.002 0.003"], "the atom and its nearest at the top, from its first site": ["Ru 0 0.962 0.961", "Ir 2.065 1.949 -0.026", "Ir -2.065 -0.027 1.949", "Ir -2.066 1.949 -0.027", "Ir 2.065 -0.026 1.95", "Ir 0.001 3.746 0.043", "Ir -0.001 -1.823 1.879", "Ir 0 1.88 -1.825", "Ir 0 0.043 3.748", "Ir -1.912 -0.007 -1.895", "Ir 1.912 3.818 1.93", "Ir 1.912 1.93 3.818", "Ir -1.912 1.93 3.817", "Ir -1.912 3.818 1.929", "Ir 1.912 -0.007 -1.895", "Ir 1.912 -1.895 -0.007", "Ir -1.912 -1.895 -0.008", "Ir 0 3.821 3.821", "Ir 0 -1.898 -1.898"]}, "notes_on_the_results": {"doubts": ["The search found moments, which the wind's runs have, but the path was relaxed without them."]}, "run_times": ["r²SCAN relaxation of the perfect crystal (1 atoms): 4 s on 8 vCPUs (AMD EPYC).", "r²SCAN relaxations and nudged elastic band in the DFT code (63 atoms): 4,959 s on 16 vCPUs (AMD EPYC).", "r²SCAN single points along a jump, with their models in local orbitals, in the DFT code (63 atoms): 7,891 s on 16 vCPUs (Intel Xeon).", "r²SCAN single points along a jump, with their models in local orbitals, in the DFT code (63 atoms): 791 s on one H100.", "PBEsol stresses of the perfect crystal, for its volume, in the DFT code (1 atoms): 7 s on 8 vCPUs (AMD EPYC).", "PBEsol single points along a jump, with their models in local orbitals, in the DFT code (63 atoms): 4,554 s on 16 vCPUs (AMD EPYC).", "RPBE stresses of the perfect crystal, for its volume, in the DFT code (1 atoms): 7 s on 8 vCPUs (AMD EPYC).", "RPBE single points along a jump, with their models in local orbitals, in the DFT code (63 atoms): 2,709 s on 16 vCPUs (AMD EPYC).", "r²SCAN residual resistivity in the DFT code (63 atoms): 441 s on 16 vCPUs (AMD EPYC)."]}